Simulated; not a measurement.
{"material": "amorphous SiO₂/largely crystalline HfO₂ with an oxide layer of 75% Sr and 25% Sc", "family": "dipole layers between amorphous silica and largely crystalline hafnia", "design": {"dopant": "Sc", "codopant": "Sr", "share": 75}, "added_cations_1e14_per_cm2": {"Sc": 1.81, "Sr": 5.44}, "method": "Learned potentials made this structure. NEP89 quenched the two films, and PET-MAD relaxed them, and then, with every mass set to 25 u, melted the middle of the stack at 5000 K, held it at 3200 K for 4.5 ps, cooled it to 1400 K in 9 ps and then to 100 K, and relaxed it. r²SCAN at 500 eV (PAW, Γ point, dipole correction) then relaxed it for up to 12 steps, towards 0.12 eV/Å. Atoms tagged 0 stayed where the potentials put them, and those tagged 2 moved as one body. The undoped stacks' and crystalline oxides' values were calculated beforehand in the DFT code, with the same PAW files. A threshold shift is the vacuum step of a blank, which is the same stack with a layer of HfO₂, less this stack's.", "check_against_measurements": "This method missed its check: for six elements, differences between mean shifts were 0.32 V off, where 0.25 was allowed and predicting no change gives 0.44. That supports a large change's direction, and not its size. The other quantities are unchecked. Measured with Sc alone, in other stacks: −0.05 V for a whole film of its oxide, with fixed charge taken out (Adachi et al., ECS Transactions 11(4), 157, 2007). Measured with Sr alone, in other stacks: the most negative of five caps of unknown dose (Kirsch et al., Applied Physics Letters, 2008), whose shifts were 0.25 to 0.6 V in size (Sivasubramani et al., VLSI Symposium 2007).", "limits": "There is no silicon channel, gate metal or fixed charge, and the layer was put at the interface by hand. The potentials have no explicit long-range electrostatics. PET-MAD's energies favour large dipoles more than r²SCAN's do, so it probably exaggerates differences between layers. The slab's free faces can set its gap. The melt's height is fixed by an assumed volume for each oxide, which the added thickness mostly repeats.", "note": "This is one small glass. Its step scatters from glass to glass by 0.6 to 1.2 V, depending on the layer, so only the mean of many is a prediction. A state's shares are as the DFT code divides it among the atoms, and another division would give other shares.", "zero_of_the_shifts": "The blank only adds HfO₂ to HfO₂, which should shift nothing, yet its vacuum step lies 0.26 ± 0.05 V from that of the stack with no layer, for an unknown cause. So the zero of these shifts is unsure by about that much, and those from the blank were mostly more negative than the measured ones.", "threshold_shift_of_all_cells_V": {"mean": -0.955, "standard_error": 0.077, "cells": 127, "mean_from_the_stack_with_no_layer": -0.691}, "r2SCAN": {"vacuum_step_hafnia_less_silica_eV": 0.358, "slab_gap_eV": 3.626, "highest_filled_state_shares": {"Si": 0.0, "O": 0.94, "Hf": 0.04, "Sc": 0.01, "Sr": 0.0}, "lowest_empty_state_shares": {"Si": 0.18, "O": 0.67, "Hf": 0.01, "Sc": 0.01, "Sr": 0.13}, "threshold_shift_V": -2.45, "largest_force_left_eV_per_angstrom": 0.765, "dopants": {"Sc": {"effective_coordination_number": 5.4, "oxygen_bond_angstrom": 2.125, "share_of_its_oxygens_on_Si": 0.58, "share_of_its_oxygens_on_Hf": 0.67}, "Sr": {"effective_coordination_number": 5.75, "oxygen_bond_angstrom": 2.566, "share_of_its_oxygens_on_Si": 0.59, "share_of_its_oxygens_on_Hf": 0.52}}, "Si_O_Si_bridges": 41, "oxygens_on_one_Si": 14, "O_O_bonds": 0}, "structure_from_the_learned_potentials": {"cell_angstrom": [10.5, 10.5, 29.0], "elements": "Si O Si Si Si O O O O Si O O Si O O O O O Si O O Si O O Si Si O Si O Si O O O O Si O O Si O Si O O O Si Si O Si Si Si O Si O O O Si O O O O O O O O Si O O O O O Si O O O Hf Hf Hf Hf Hf Hf O Hf O Hf O O O O O Hf Hf O O O O Hf O O O Hf O O O O O Hf O O O O Hf Hf Hf Hf O O O O O O O O Hf O Hf O O O Hf O O O O Hf O O O O Hf O Hf O O Hf O Sc O Sr O O Sr O O O Sr O O O Sr Sr Sc Sr", "tags": "11110110001110111110001100100110001001000111100100111100011001000011011112122121111121212221122221111212121121221211221111211221112211222222122211111111111111111", "positions_angstrom": [[9.242, 8.878, 15.047], [8.641, 10.238, 15.574], [3.829, 6.436, 16.442], [2.668, 7.856, 9.342], [8.864, 7.868, 6.363], [10.11, 2.35, 11.875], [2.011, 7.364, 10.738], [5.533, 2.681, 6.701], [7.373, 4.471, 6.061], [2.384, 2.802, 8.916], [3.29, 9.404, 9.574], [9.124, 4.012, 10.324], [5.966, 8.006, 11.455], [10.433, 10.126, 8.592], [5.169, 0.473, 10.733], [8.857, 1.221, 9.821], [8.734, 8.192, 10.509], [3.14, 1.564, 9.695], [7.726, 7.55, 9.394], [9.747, 3.645, 5.412], [7.304, 3.575, 8.505], [9.928, 2.061, 5.792], [4.472, 8.216, 11.995], [9.674, 10.204, 11.9], [4.35, 5.27, 8.821], [6.373, 3.944, 7.211], [8.827, 7.558, 16.022], [0.784, 9.171, 7.579], [3.167, 4.187, 8.701], [1.169, 6.551, 11.866], [0.73, 5.009, 11.503], [6.188, 0.344, 5.682], [8.029, 0.079, 7.527], [1.421, 7.861, 8.265], [0.086, 3.627, 10.93], [2.064, 2.247, 7.453], [4.922, 0.519, 8.035], [6.241, 0.36, 11.981], [10.311, 8.581, 6.442], [8.949, 4.845, 6.193], [3.718, 6.763, 8.9], [10.484, 7.598, 12.191], [4.212, 5.158, 15.568], [8.461, 4.605, 8.984], [4.165, 0.322, 9.445], [1.906, 10.106, 6.896], [2.13, 1.106, 6.32], [9.078, 1.14, 11.42], [5.07, 1.144, 6.534], [5.334, 5.141, 7.552], [4.508, 1.732, 14.214], [5.01, 7.564, 16.358], [5.448, 0.565, 13.37], [7.776, 5.931, 9.546], [7.746, 10.481, 5.922], [3.649, 1.097, 5.736], [9.071, 6.394, 5.688], [5.04, 4.934, 10.235], [6.606, 6.696, 12.054], [9.815, 1.931, 7.421], [0.899, 1.515, 5.321], [6.846, 9.375, 11.918], [9.45, 4.824, 7.75], [9.256, 0.728, 8.36], [8.181, 7.773, 7.848], [7.981, 8.925, 5.482], [2.086, 6.559, 13.198], [7.529, 1.404, 11.952], [8.751, 1.072, 5.204], [9.198, 8.605, 12.031], [6.241, 8.067, 9.792], [1.05, 3.054, 9.792], [1.801, 1.032, 20.186], [7.059, 9.132, 23.366], [1.751, 7.543, 18.523], [8.809, 6.548, 22.267], [5.306, 1.296, 22.265], [3.563, 4.833, 19.72], [5.307, 6.546, 22.268], [0.356, 3.574, 18.026], [6.994, 4.859, 19.56], [1.791, 3.78, 20.11], [1.806, 2.377, 18.64], [8.845, 9.0, 19.774], [1.806, 10.427, 23.736], [7.114, 6.307, 18.103], [0.062, 5.139, 21.788], [0.029, 6.278, 18.169], [0.058, 9.135, 23.367], [1.807, 6.546, 22.272], [0.054, 10.389, 21.783], [1.748, 9.011, 19.961], [6.688, 5.178, 14.198], [3.556, 10.384, 21.781], [0.058, 3.882, 23.369], [7.059, 2.409, 21.977], [1.805, 2.733, 23.792], [5.282, 3.698, 20.004], [8.843, 7.551, 18.384], [4.787, 3.163, 13.519], [8.79, 6.316, 20.092], [8.809, 7.984, 23.794], [0.489, 0.889, 17.959], [5.307, 10.425, 23.738], [5.424, 7.614, 18.474], [0.059, 7.665, 21.977], [8.671, 3.819, 19.524], [5.336, 9.06, 19.881], [8.806, 10.425, 23.742], [3.533, 10.103, 19.698], [8.809, 1.297, 22.267], [3.558, 9.132, 23.366], [0.044, 10.215, 19.605], [1.807, 7.986, 23.796], [5.247, 1.042, 20.149], [2.301, 7.055, 16.232], [7.06, 10.382, 21.781], [3.557, 7.658, 21.98], [5.294, 6.294, 20.085], [7.061, 8.819, 18.034], [3.46, 8.716, 18.152], [7.116, 10.25, 19.63], [0.057, 2.417, 21.974], [5.145, 2.259, 18.482], [8.082, 3.943, 15.974], [7.059, 7.659, 21.978], [8.805, 5.175, 23.739], [8.316, 5.653, 15.183], [8.832, 0.968, 20.049], [0.384, 8.814, 14.855], [5.308, 2.733, 23.791], [3.554, 5.132, 21.785], [10.448, 4.815, 19.597], [6.721, 0.962, 18.035], [7.055, 5.133, 21.783], [3.557, 2.41, 21.978], [5.306, 5.174, 23.741], [3.556, 3.881, 23.369], [8.809, 2.733, 23.795], [1.805, 1.298, 22.263], [3.452, 0.927, 18.114], [5.308, 7.984, 23.792], [7.058, 3.881, 23.367], [1.807, 5.176, 23.748], [5.929, 3.87, 15.671], [3.459, 3.462, 18.16], [2.821, 9.753, 12.437], [5.23, 1.875, 15.699], [8.606, 8.449, 13.552], [4.459, 5.783, 13.158], [3.109, 0.894, 14.278], [10.037, 5.556, 14.329], [3.705, 6.152, 18.078], [1.89, 10.205, 16.364], [0.175, 8.765, 17.986], [1.905, 6.295, 20.083], [6.258, 3.762, 17.716], [8.839, 2.279, 17.586], [6.326, 10.052, 16.035], [0.891, 6.852, 14.806], [6.776, 4.34, 11.699]]}, "structure_after_r2SCAN": {"cell_angstrom": [10.5, 10.5, 29.0], "elements": "Si O Si Si Si O O O O Si O O Si O O O O O Si O O Si O O Si Si O Si O Si O O O O Si O O Si O Si O O O Si Si O Si Si Si O Si O O O Si O O O O O O O O Si O O O O O Si O O O Hf Hf Hf Hf Hf Hf O Hf O Hf O O O O O Hf Hf O O O O Hf O O O Hf O O O O O Hf O O O O Hf Hf Hf Hf O O O O O O O O Hf O Hf O O O Hf O O O O Hf O O O O Hf O Hf O O Hf O Sc O Sr O O Sr O O O Sr O O O Sr Sr Sc Sr", "tags": "11110110001110111110001100100110001001000111100100111100011001000011011112122121111121212221122221111212121121221211221111211221112211222222122211111111111111111", "positions_angstrom": [[9.468, 9.034, 14.735], [8.923, 10.384, 15.348], [3.98, 6.547, 16.011], [2.665, 7.849, 9.358], [8.864, 7.868, 6.363], [10.114, 2.384, 11.859], [2.039, 7.298, 10.754], [5.533, 2.681, 6.701], [7.373, 4.471, 6.061], [2.384, 2.802, 8.916], [3.274, 9.406, 9.544], [9.14, 4.08, 10.322], [5.892, 8.071, 11.359], [10.433, 10.126, 8.592], [5.206, 0.561, 10.667], [8.861, 1.303, 9.781], [8.64, 8.329, 10.35], [3.118, 1.564, 9.683], [7.633, 7.566, 9.347], [9.747, 3.645, 5.412], [7.304, 3.575, 8.505], [9.928, 2.061, 5.792], [4.398, 8.267, 11.896], [9.761, 10.241, 11.725], [4.35, 5.27, 8.821], [6.373, 3.944, 7.211], [9.192, 7.662, 15.653], [0.784, 9.171, 7.579], [3.167, 4.187, 8.701], [1.088, 6.55, 11.888], [0.76, 4.984, 11.526], [6.188, 0.344, 5.682], [8.029, 0.079, 7.527], [1.421, 7.861, 8.265], [0.093, 3.646, 10.916], [2.064, 2.247, 7.453], [4.922, 0.519, 8.035], [6.252, 0.397, 11.903], [10.311, 8.581, 6.442], [8.949, 4.845, 6.193], [3.718, 6.763, 8.9], [10.364, 7.574, 11.904], [4.129, 5.238, 15.124], [8.447, 4.627, 8.98], [4.15, 0.326, 9.45], [1.906, 10.106, 6.896], [2.13, 1.106, 6.32], [9.101, 1.183, 11.376], [5.07, 1.144, 6.534], [5.334, 5.141, 7.552], [4.524, 1.687, 14.065], [5.243, 7.577, 15.905], [5.559, 0.564, 13.339], [7.731, 5.949, 9.515], [7.746, 10.481, 5.922], [3.649, 1.097, 5.736], [9.071, 6.394, 5.688], [5.018, 4.948, 10.252], [6.572, 6.77, 11.919], [9.815, 1.931, 7.421], [0.899, 1.515, 5.321], [6.806, 9.406, 11.796], [9.45, 4.824, 7.75], [9.256, 0.728, 8.36], [8.181, 7.773, 7.848], [7.981, 8.925, 5.482], [1.916, 6.681, 13.249], [7.563, 1.411, 11.91], [8.751, 1.072, 5.204], [9.176, 8.675, 11.843], [6.146, 8.098, 9.686], [1.031, 3.074, 9.756], [2.03, 1.081, 19.689], [7.3, 9.167, 22.859], [2.048, 7.597, 18.103], [9.05, 6.583, 21.76], [5.547, 1.332, 21.758], [3.798, 4.814, 19.224], [5.548, 6.581, 21.761], [0.581, 3.617, 17.482], [7.206, 4.845, 18.984], [2.004, 3.808, 19.594], [2.019, 2.412, 18.131], [9.087, 9.056, 19.324], [2.047, 10.462, 23.228], [7.564, 6.221, 17.322], [0.303, 5.175, 21.281], [0.337, 6.3, 17.466], [0.299, 9.17, 22.86], [2.048, 6.582, 21.764], [0.295, 10.424, 21.276], [2.02, 9.066, 19.491], [6.624, 5.373, 14.05], [3.796, 10.419, 21.274], [0.299, 3.918, 22.862], [7.3, 2.444, 21.47], [2.046, 2.768, 23.285], [5.504, 3.698, 19.52], [9.136, 7.636, 17.93], [4.878, 3.126, 13.38], [9.088, 6.352, 19.53], [9.05, 8.019, 23.287], [0.724, 0.911, 17.475], [5.548, 10.46, 23.23], [5.651, 7.679, 18.004], [0.3, 7.7, 21.47], [8.9, 3.864, 18.936], [5.611, 9.088, 19.423], [9.046, 10.461, 23.234], [3.803, 10.16, 19.242], [9.05, 1.332, 21.759], [3.799, 9.168, 22.858], [0.285, 10.273, 19.145], [2.048, 8.022, 23.288], [5.473, 1.072, 19.632], [2.543, 7.36, 15.875], [7.3, 10.418, 21.274], [3.798, 7.694, 21.472], [5.638, 6.309, 19.509], [7.322, 8.793, 17.58], [3.789, 8.74, 17.746], [7.373, 10.296, 19.154], [0.298, 2.452, 21.467], [5.35, 2.252, 17.936], [8.025, 3.702, 15.382], [7.3, 7.694, 21.471], [9.046, 5.21, 23.231], [8.196, 5.59, 15.184], [9.076, 1.022, 19.536], [0.577, 8.896, 14.434], [5.549, 2.768, 23.284], [3.795, 5.167, 21.278], [10.691, 4.857, 19.033], [6.963, 0.987, 17.544], [7.296, 5.168, 21.276], [3.798, 2.445, 21.47], [5.546, 5.209, 23.234], [3.797, 3.916, 22.861], [9.05, 2.769, 23.287], [2.046, 1.334, 21.756], [3.653, 0.94, 17.646], [5.549, 8.019, 23.284], [7.299, 3.916, 22.859], [2.048, 5.211, 23.241], [5.842, 3.892, 15.24], [3.667, 3.49, 17.656], [2.427, 9.389, 12.587], [5.198, 1.866, 15.564], [8.62, 8.642, 13.364], [4.266, 5.803, 12.751], [3.127, 0.869, 14.038], [9.948, 5.57, 14.277], [3.884, 6.206, 17.636], [2.152, 10.178, 16.015], [0.436, 8.791, 17.565], [2.081, 6.296, 19.587], [6.336, 3.898, 17.246], [9.103, 2.213, 16.981], [6.558, 10.077, 15.577], [0.662, 6.806, 15.113], [6.872, 4.443, 11.735]]}, "run_times": ["melt and quench of 2 cells with the learned potential PET-MAD, 64 runs (161 atoms): 1,983 to 5,101 s each on 4 vCPUs (AMD EPYC, Intel Xeon).", "r²SCAN relaxation, 127 runs (161 atoms): 94 to 748 s each on 16 vCPUs (AMD EPYC, Intel Xeon).", "HSE06 single point, 4 runs (161 atoms): 388 to 964 s each on 16 vCPUs (AMD EPYC, Intel Xeon)."]}